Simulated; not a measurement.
{"formula": "AcCl3", "space_group": "P6_3/m", "property": "band gap", "method": {"name": "HSE06, without phonons or spin–orbit coupling, but for the values that name the coupling", "program": "dft", "known_error": "In our tests on 19 halides to which it gave over 6 eV, HSE06 was 2 eV narrower than the measured gap on average."}, "notes": ["The change that spin–orbit coupling makes to the gap is from HSE06 made self-consistent with it."], "caution": "The crystal's structure or ground state is in some doubt; see the notes after the results.", "values": {"band_gap_eV": 6.37, "gap_type": "indirect, but nearly direct", "valence_top_at": "M", "conduction_bottom_at": "Γ", "least_direct_gap_eV": 6.38, "least_direct_gap_at": "Γ", "band_gap_with_spin_orbit_eV": 6.29, "gap_type_with_spin_orbit": "direct, or nearly so", "least_direct_gap_with_spin_orbit_eV": 6.29}, "structure": {"cell": {"a": 7.615, "c": 4.553}, "sites": [["Ac", "2c", "1/3", "2/3", 0.25], ["Cl", "6h", 0.3861, 0.0867, 0.25]], "relaxed_in": "r²SCAN+rVV10", "starting_structure": "a measured one from the Crystallography Open Database"}, "ground_state": {"method": "r²SCAN+rVV10", "program": "dft", "energy_above_hull_meV_per_atom": 0, "band_gap_eV": 5.55, "band_gap_with_spin_orbit_eV": 5.5, "magnetic_order": "none"}, "notes_on_the_results": {"notes": ["The remaining notes are on the crystal's structure and ground state.", "Learned potentials relaxed some other structures of this formula and put them higher, and DFT didn't calculate them, so one may still be lower."]}, "run_times": {"this_property": ["HSE06 single point with band energies, 2 runs (8 atoms, 36 k-points): 32 s (bands at 1 k-point) and 81 s (bands at 2 k-points) on 16 vCPUs (AMD EPYC).", "HSE06+SOC single point with band energies (8 atoms, 36 k-points, bands at 1 k-point): 4.2 min on 32 vCPUs (AMD EPYC).", "Together these used 2.7 vCPU-hours."]}}